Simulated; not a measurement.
{"formula": "Ho", "space_group": "P6_3/mmc", "property": "relaxed structure and ground state", "method": {"name": "PBE0", "program": "our DFT code", "in_general": "The crystal is relaxed with density functional theory in our DFT code, a plane-wave PAW code, using PBE0, a hybrid functional with a quarter of exact exchange, with spin. DFT starts from a learned potential's guess (PET-MAD or PET-OMat) where that lies near the starting structure, and from the starting structure too where the guess goes far. A few collinear magnetic orders are tried wherever a moment survives, and the relaxation keeps the starting symmetry unless such an order lowers it. All this is at 0 K, for perfectly ordered crystals, without zero-point energy, spin–orbit coupling, a Hubbard U or long-range dispersion forces. Here r²SCAN relaxes each crystal first and searches its magnetic orders. PBE0 then relaxes it again on a coarser k-mesh, and its energy is corrected to the usual mesh by the change that r²SCAN shows between the two. In HSE06, where we tested it, that leaves an error of about 2 meV per atom in an insulator, and up to 20 in a metal. Where both functionals give a crystal no moments and a gap of over 0.15 eV, and r²SCAN shows that the coarser mesh displaces its structure, that is corrected in the same way.", "caveats": ["Holding 4f in the core can leave false steps in formation energy against La and Lu, which keep it in the valence. We haven't measured them in PBE0. A frozen 4f shell overstates the lanthanides' contraction. In our r²SCAN tests against measured cells, insulators' volumes were typically 2% too large with Pr or Nd and 1 to 2% too small with Dy to Tm, against 0.5% too large with Y, La or Lu.", "Our PAW files hold the 4f electrons of Ho in the core, as those of a trivalent ion, so its 4f moments and levels are left out unless a method treats that shell by name."]}, "notes": ["Ho is calculated as trivalent, with its 4f electrons held in the core, so their moment and levels are left out. Its PAW file is pslibrary's, regenerated by Quantum ESPRESSO 7.5's atomic code with an added f projector that was set by agreement with VASP.", "Holding 4f in the core can leave false steps in formation energy against La and Lu, which keep it in the valence. We haven't measured them in PBE0. A frozen 4f shell overstates the lanthanides' contraction. In our r²SCAN tests against measured cells, insulators' volumes were typically 2% too large with Pr or Nd and 1 to 2% too small with Dy to Tm, against 0.5% too large with Y, La or Lu.", "PBE0 began from r²SCAN's result, and ran on a coarser k-mesh. Its energy is corrected to the usual mesh by the change that r²SCAN shows between the two, which in a metal leaves it uncertain by 5 to 20 meV per atom."], "caution": "Some of these results are doubtful; see the notes after them.", "values": {"volume_Å3_per_atom": 32.43, "density_g_per_cm3": 8.45, "formation_energy_eV_per_atom": 0.001, "band_gap_eV": 0.0, "magnetic_order_without_4f_moments": "ferromagnetic", "net_spin_moment_without_4f_moments_μB_per_formula_unit": 0.69, "largest_atomic_spin_moment_without_4f_moments_μB": 0.39}, "structure": {"cell": {"a": 3.596, "c": 5.792}, "sites": [["Ho", "2c", "1/3", "2/3", 0.25]], "relaxed_in": "PBE0", "starting_structure": "a measured one from the Crystallography Open Database", "before_relaxation": {"space_group": "P6_3/mmc", "cell": {"a": 3.577, "c": 5.616}, "sites": [["Ho", "2c", "1/3", "2/3", 0.25]]}}, "measured": ["Measured at an unlisted temperature: a = 3.577 Å and c = 5.616 Å (Spedding et al., Acta Crystallographica, 1956; COD 9010994). The relaxed volume is 4.2% larger."], "notes_on_the_results": {"notes": ["Relaxed Ho: space group P6_3/mmc, 2 atoms in the primitive cell, 32.43 Å³ per atom, 8.45 g/cm³", "Neighbours: Ho has 12 Ho (6 at 3.56 and 6 at 3.60 Å) [anticuboctahedron].", "Formation energy: 0.001 eV per atom, from hcp Ho (space group P6_3/mmc, with weak ferromagnetic 5d moments in PBE0).", "Magnetism: undecided, since its best parallel and opposed orders are too close to rank. The results here are for the one that is ferromagnetic, with a net moment of 0.69 μB per formula unit (μ₀M = 0.249 T). The moments within atomic spheres, whose radii are about 0.4 of each atom's shortest bond and so grow with it, are Ho 0.39 μB. Ho's 4f moment is left out, since its 4f electrons are held in the core. r²SCAN searched the magnetic orders from seven collinear starts, and its best with opposed spins was then relaxed in PBE0 too. In PBE0 that lies 18.2 meV per Ho above parallel spins, give or take 20 on these k-meshes, which is too little to rank them. In r²SCAN itself, the best order with opposed spins lies 3.7 meV per Ho above parallel spins.", "The d or f electrons can settle in several states. Started with a U on them, they end 63 meV per atom lower than from the usual start, which can lose such weak moments, before PBE0 moves any atom, and that state is given. The U itself isn't in the result. In a magnetic alloy or element, PBE0 has several states of the d orbitals, and one of lower symmetry may lie below this one. In our tests in HSE06 one did in four of eight such metals, by 0.04 to 0.21 eV per atom. Opposed spins can themselves lower the symmetry and reach such a state, so the difference between the two orders may be off by as much.", "r²SCAN had relaxed the crystal to 31.69 Å³ per atom.", "Band gap (PBE0): none, so it is a metal."], "on_the_method": {"caveats": ["The U itself isn't in the result. In a magnetic alloy or element, PBE0 has several states of the d orbitals, and one of lower symmetry may lie below this one. In our tests in HSE06 one did in four of eight such metals, by 0.04 to 0.21 eV per atom. Opposed spins can themselves lower the symmetry and reach such a state, so the difference between the two orders may be off by as much."]}}, "run_times": {"this_calculation": ["Our DFT code, r²SCAN single point (2 atoms, 196 k-points, spin-polarised): 6 s on 4 vCPUs (AMD EPYC).", "Our DFT code, r²SCAN single point, 11 runs: from 6 s (4 atoms, 576 k-points, spin-polarised, light settings) to 72 s (4 atoms, 1,800 k-points, spin-polarised) on 16 vCPUs (Intel Xeon), summing to 3.6 min.", "Our DFT code, r²SCAN single point, 6 runs (spin-polarised): from 8 s (2 atoms, 196 k-points) to 94 s (4 atoms, 576 k-points, light settings) on 16 vCPUs (Intel Xeon), summing to 4.6 min.", "Our DFT code, r²SCAN relaxation, 6 runs (spin-polarised): from 6 s (4 atoms, 484 k-points, 5 steps) to 25 s (4 atoms, 2,166 k-points, 6 steps) on 16 vCPUs, summing to 78 s.", "Our DFT code, r²SCAN relaxation (2 atoms, 1,764 k-points, spin-polarised, 4 steps): 81 s on 16 vCPUs (Intel Xeon).", "Our DFT code, PBE0 single point, 5 runs (spin-polarised): from 6.1 min (2 atoms, 968 k-points) to 33 min (4 atoms, 484 k-points) on 16 vCPUs (Intel Xeon), summing to 71 min.", "Our DFT code, PBE0 relaxation, 2 runs (spin-polarised): 33 min (2 atoms, 968 k-points, 4 steps) and 65 min (4 atoms, 484 k-points, 5 steps) on 16 vCPUs (Intel Xeon).", "Together these used 48 vCPU-hours."]}}